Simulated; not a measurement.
{"formula": "HfTiZn4", "space_group": "F-43m", "property": "electric field gradients and quadrupole couplings", "method": {"name": "r²SCAN", "program": "dft", "known_error": "In our tests on 74 crystals, none a known magnet or with a U, 83 quadrupole couplings lay typically 10% from the measured ones, but small ones can be far off, and in four salts with nearly degenerate d orbitals Fe's Mössbauer splittings were mostly 1.6 to 3 times too large."}, "notes": ["The gradients are for atoms at rest. Vzz is the tensor's principal value of largest size. A coupling is the size of eQVzz/h, for the isotope's tabulated quadrupole moment Q (Stone, IAEA, INDC(NDS)-0833, 2021).", "Spin–orbit coupling is left out, which can move the gradients at and beside Hf. In our tests it moved some heavy elements' by next to nothing, and Bi's in Bi₂Se₃ by over half.", "The gradients are those of the magnetic state, whose order, uneven filling of the orbitals or slight distortion can give a site a gradient or an asymmetry that the structure's symmetry forbids. Where it makes a site's atoms differ, the largest is given. An NQR line leaves out the hyperfine field of that order, which would split it.", "The remaining notes are on the crystal's structure and ground state.", "r²SCAN can give a metal moments that are too large, or that the real one lacks, and can choose the wrong order."], "structure": {"cell": {"a": 7.186}, "sites": [["Hf", "4a", 0, 0, 0], ["Ti", "4c", 0.25, 0.25, 0.25], ["Zn", "16e", 0.6249, 0.6249, 0.6249]], "relaxed_in": "r²SCAN", "starting_structure": "a calculated one from the Alexandria database"}, "values": {"sites": {"Hf": {"Vzz_1e21_V_per_m2": 0.0}, "Ti": {"Vzz_1e21_V_per_m2": 0.0}, "Zn": {"Vzz_1e21_V_per_m2": 2.63, "asymmetry": 0.0, "Vzz_axis": "along ⟨111⟩", "isotope": "67Zn", "quadrupole_coupling_size_MHz": 7.75, "highest_NQR_line_MHz": 2.33}}}, "ground_state": {"method": "r²SCAN", "program": "dft", "energy_above_hull_meV_per_atom": 0, "magnetic_order": "ferromagnetic"}, "notes_on_the_results": {"notes": ["Among the atoms of Zn, Vzz lies along 4 different directions."]}, "run_times": {"this_property": ["r²SCAN single point with electric field gradients (6 atoms, 16×16×16 k-mesh, spin-polarised): 33 s on 16 vCPUs (AMD EPYC).", "r²SCAN single point with electric field gradients (6 atoms, 2,000 k-points, spin-polarised): 45 s on 4 vCPUs (AMD EPYC).", "Together these used 12 vCPU-minutes."]}}